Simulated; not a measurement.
{"formula": "ScRuPdAl", "space_group": "F-43m", "property": "optical response and colour of a metal", "method": {"name": "r²SCAN", "program": "dft", "known_error": "In our tests on 21 metals, its reflectance near 633 nm missed the measured one by 4 percentage points in the median, but by 19 to 28 in copper, TiN and AuAl₂, and in an earlier test by 38 in VN."}, "notes": ["The spectrum is that of independent particles, without local fields or spin–orbit coupling. The free electrons' damping isn't calculated, but taken as 0.1 eV. The transitions between bands are smeared by 0.1 eV, and their lifetimes, which would smooth peaks and dips, are left out.", "A reflectance is a flat surface's at normal incidence, and the colour is that of its mirror reflection in daylight. They and ε are means over polarisations. The film is free-standing and has that mean ε, and the sunlight is AM1.5G. The sphere is far smaller than the wavelength, and a value for a range is a mean over photon energy. The dip is the lowest clear local minimum from 390 to 750 nm, and its place is only rough.", "The lowest plasmon is taken as the first energy at which ε₁ rises through zero with an ε₂ under 2, or under 5 if that zero is sharp. The strongest peak of energy loss can lie far higher. Over 8 eV ε₁ often grazes zero, so the plasmon can be many eV wide, and another zero could have counted. Its energy hasn't been tested against measurement."], "values": {"unscreened_plasma_energy_of_free_electrons_eV": 2.77, "lowest_plasmon_eV": 14.12, "interband_onset_eV": null, "reflectance_percent": {"450 nm": 42, "550 nm": 45, "633 nm": 47, "650 nm": 48}, "permittivity_at_633_nm": {"ε1": 0.35, "ε2": 14}, "dip_in_reflectance": {"wavelength_nm": 400, "reflectance_percent": 40}, "interband_ε2": {"0.5 eV": 82, "0.75 eV": 69, "1 eV": 49, "1.25 eV": 31, "1.5 eV": 20, "2 eV": 13, "3 eV": 12, "5 eV": 13}, "colour_CIELAB": {"L*": 73, "a*": 0, "b*": 3, "C*": 3}, "sunlight_absorbed_by_an_opaque_piece_percent": 44, "daylight_through_a_10_nm_film_percent": 32, "absorption_of_a_small_sphere_in_water_um2_per_um3": {"400 to 700 nm": 17, "700 to 1350 nm": 6.2}, "mean_interband_ε2_from_800_to_2500_nm": 49}, "structure": {"cell": {"a": 6.231}, "sites": [["Sc", "4a", 0, 0, 0], ["Ru", "4c", 0.25, 0.25, 0.25], ["Pd", "4d", 0.75, 0.75, 0.75], ["Al", "4b", 0.5, 0.5, 0.5]], "relaxed_in": "r²SCAN", "starting_structure": "a calculated one from the Alexandria database"}, "ground_state": {"method": "r²SCAN", "program": "dft", "energy_above_hull_meV_per_atom": 48, "magnetic_order": "none"}, "notes_on_the_results": {"notes": ["The DFT code found the electrons' ground state again for the spectrum, with its own PAW datasets, at the structure that an earlier build had relaxed. The spectrum's ε₁ includes, at each photon energy, the part from the empty bands above those that are summed, and from the atoms' cores where their datasets allow that.", "The mean ε₁ first rises through zero at 0.26 eV, but with an ε₂ of 106 that is too damped to count as a plasmon. The lowest zero that is sharp, or has little loss, is the plasmon at 14.12 eV.", "Up to 8 eV, the mean ε₂ of the transitions between bands has local peaks of 83 at 0.5 eV and 14 at 4.8 eV. It is already over 1 at 0.3 eV, the lowest energy that is looked at, so no onset is given. A clear window, in which it stays under 1 just above the plasmon, is looked for only where the plasmon lies under 5 eV.", "The absorption of a small sphere of it in water has no strong, clear peak between 0.5 and 5 eV, but rises to 41 μm² per μm³ by 5 eV. The sphere's plasmon needs ε₁ near −3.5 and a small ε₂.", "ε₁ only grazes zero at the plasmon of 14.12 eV, so a small change in ε₁ would remove that crossing. At energies just above the plasmon it stays under 0.02, and it turns negative again at 14.42 eV. Its widest positive stretch after that is from 17.23 eV to the spectrum's end, at 24.00 eV.", "The remaining notes are on the crystal's structure and ground state.", "The crystal lies 48 meV per atom above another structure of this formula, one from our own calculations in space group P4/nmm."]}, "run_times": {"this_property": ["r²SCAN single point with independent-particle optics (4 atoms, 1,024 k-points, 36 empty bands, k·p interpolation between the k-points): 10 s on 16 vCPUs (Intel Xeon)."]}}